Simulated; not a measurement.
{"step": "CH3CH2CH2CH3* → CH3CH2CH2CH2* + H*", "face": "TiSi(210)", "about": "Part of a network of reactions for the thermal atomic layer deposition of TiSi on itself. The slab was cut from the crystal at rev-vdW-DF2's lattice (a = 6.520, b = 3.632, c = 4.994 Å), and is 8.2 Å thick, with its lowest 56% of atoms held and Si outermost. In rev-vdW-DF2 it had the lowest surface energy of 38 endings of 9 low-index faces that aren't polar, each in its smallest cell, at chemical potentials midway between those of the film's equilibria with its two neighbouring solids. In rev-vdW-DF2's tests of this slab with Cl, CO and an adatom, a finer k-mesh than the energies' moved an energy of adsorption by up to 0.005 eV (0.3%), a wider cell (where the site was the same) by 0.006 eV (0.4%), and more held layers by 0.03 eV (1.6%), where the percentages are of those energies' mean size.", "method": "Plane-wave PAW DFT in our DFT code. rev-vdW-DF2 made the structures and vibrations, from starts that learned potentials proposed, and r²SCAN+rVV10, optB88-vdW and RPBE are single points on those structures. optB88-vdW is close kin to rev-vdW-DF2, so their agreement shows little, and RPBE has no dispersion, so it binds large fragments too weakly. A star marks what is adsorbed. Each fragment is alone in its cell on a clean face, where a film that grows is crowded and rough. Energies are electronic, with no zero-point energy unless they say so. The slab is Ti32Si32, with its lowest 36 atoms held, in a cell of 0.97 nm² by 27.5 Å, with a dipole correction. Its k-mesh is 2×2 shifted for structures and 3×3 shifted for energies, which are extrapolated from a Gaussian smearing of 0.2 eV. Each energy had a search for lower electronic states. rev-vdW-DF2's also tested for a magnet, and the other methods have spin only where it found one. Wavenumbers are with the slab held still, so by the reduced mass the stretch of a bond to one of its atoms is too low, by up to about half where that atom is much the lighter. Reactants and products are each at their lowest found, and apart, from runs that aren't among those timed here. Free molecules and solids were relaxed in rev-vdW-DF2 too, in cells and meshes of their own, and each method has one cutoff for them and the slab. Atoms count as bonded within 1.22 times the sum of their covalent radii plus 0.1 Å, and hollows of different stacking aren't told apart.", "search": "The learned potential PET-MAD began 18 scans and 40 guesses with the bonds half made, and refined the lowest, which it also tried at 24 other places. Another learned potential climbed from 32 copies of the lowest tops. DFT tried 4 of the lowest paths, and a lower one may exist. Moves between sites and conformers are taken to be faster than the step. One calculator jumped between all these structures, which is the likely cause of any warning on its trajectory's energy.", "known_errors": ["Against 15 barriers of small molecules on Ru, Rh, Ir and NiAl, derived from measurements (three are those of functionals that match molecular beams, one of them RPBE), the mean absolute error was 0.41 eV (46% of the mean size) in rev-vdW-DF2, 0.50 (55%) in r²SCAN+rVV10, 0.35 (39%) in optB88-vdW and 0.16 (18%) in RPBE. On average rev-vdW-DF2 put the 7 from the gas 0.56 eV (77%) too low, the 5 splittings on the surface 0.29 eV (31%) too low and the 3 recombinations 0.28 eV (22%) too high. In rev-vdW-DF2, 29 differences between them of over 0.2 eV (0.87 on average) were 58% off, and 86% had the right sign. So rev-vdW-DF2 missed our pass mark (0.2 eV and 25%, with differences under 50% off and 85% right in sign). RPBE met it. Trends between faces are barely tested. No measured case had a halogen, a precursor or a large ligand, or was on Mo or a silicide.", "A random 162 steps were searched again on PET-MAD alone, about three times as hard and from another seed. In rev-vdW-DF2 its top was over 0.1 eV lower (about 14% of a typical barrier) in 24, and that much higher in 11. Only 10 of the lower ones were converged saddles that lead to the products, and those were at most 0.5 eV lower.", "As a test of the program alone, VASP made r²SCAN+rVV10 single points on the same structures for 1099 steps of smaller fragments without spin. Its barriers differed from our DFT code's by a mean 0.004 eV (0.6% of their mean size), and by at most 0.03."], "outcome": "The top is a saddle that was converged on DFT's forces, with a negative curvature along its mode. DFT relaxations from its two sides gave the structures before and after it. Those could stop at 0.05 eV/Å, so either may be a shelf and no true minimum.", "top_above_the_reactants_eV": {"rev-vdW-DF2": 1.13, "r²SCAN+rVV10": 1.18, "optB88-vdW": 1.19, "RPBE": 1.41, "range": "0.28 eV, 23% of their mean size (0.06 eV without RPBE)"}, "top_above_the_free_molecule_eV": {"rev-vdW-DF2": 0.64, "r²SCAN+rVV10": 0.66, "optB88-vdW": 0.62, "RPBE": 1.65, "range": "1.03 eV, 115% of their mean size (0.04 eV without RPBE)", "signs": "agree"}, "reaction_energy_eV": {"rev-vdW-DF2": 0.4, "r²SCAN+rVV10": 0.42, "optB88-vdW": 0.46, "RPBE": 0.74, "range": "0.34 eV, 67% of their mean size (0.06 eV without RPBE)", "signs": "agree"}, "rates": {"about": "By transition-state theory, at kT/h over the highest in free energy of the top and the two sides, with no tunnelling, diffusion or count of equivalent paths. Where two fragments meet, a constant is per site, and is to be multiplied by both coverages. The adsorbate's atoms vibrate harmonically on a rigid slab, with imaginary modes and those under 50 cm⁻¹ raised to that, which understates the entropy of what is loosely bound.", "°C": [200, 300, 400], "forward": {"rev-vdW-DF2_zero_point_change_to_the_top_eV": -0.2, "rev-vdW-DF2_prefactor_over_the_top_at_300_°C_per_s": "9.8e+11", "log10_rate_constant_per_s": {"rev-vdW-DF2": [2.1, 3.8, 5.1], "r²SCAN+rVV10": [1.5, 3.4, 4.7], "optB88-vdW": [1.5, 3.3, 4.7], "RPBE": [-0.9, 1.4, 3.0], "range": [3.0, 2.4, 2.1], "range_without_RPBE": [0.6, 0.5, 0.4]}}, "backward": {"rev-vdW-DF2_zero_point_change_to_the_top_eV": -0.06, "rev-vdW-DF2_prefactor_over_the_top_at_300_°C_per_s": "2.0e+13", "log10_rate_constant_per_s": {"rev-vdW-DF2": [6.1, 7.4, 8.4], "r²SCAN+rVV10": [5.8, 7.2, 8.2], "optB88-vdW": [6.2, 7.5, 8.4], "RPBE": [6.7, 8.0, 8.8], "range": [0.9, 0.8, 0.6], "range_without_RPBE": [0.4, 0.3, 0.2]}}, "from_the_gas": {"about": "Of an ideal gas that is trapped at every collision, and then either leaves or takes this step, on 15 sites a nm².", "collisions_per_site_and_s_at_10_Pa": [11000.0, 9600.0, 8900.0], "log10_chance_per_collision": {"rev-vdW-DF2": [-9.1, -8.1, -7.3], "r²SCAN+rVV10": [-9.3, -8.3, -7.5], "optB88-vdW": [-8.9, -7.9, -7.2], "RPBE": [-19.8, -16.9, -14.8], "range": [10.9, 9.0, 7.6], "range_without_RPBE": [0.4, 0.4, 0.3]}}}, "in_rev-vdW-DF2": {"apart": {"CH3CH2CH2CH3*": "no bond to the slab", "CH3CH2CH2CH2*": "C to 1 Si and 1 Ti; H to 1 Ti", "H*": "H to 1 Si and 2 Ti"}, "along_the_path": {"before": {"eV_against_the_top_on_the_structures_mesh": -1.11, "parting_C1–H3_Å": 1.12, "bonded": "no bond to the slab"}, "top": {"eV_against_the_top_on_the_structures_mesh": 0.0, "parting_C1–H3_Å": 1.71, "bonded": "C to 1 Ti; H to 1 Si and 1 Ti"}, "after": {"eV_against_the_top_on_the_structures_mesh": -0.25, "parting_C1–H3_Å": 2.43, "bonded": "C to 1 Ti; H to 1 Si and 2 Ti"}}, "at_the_top": {"bonds_to_the_slab_Å": {"C1–Ti(s)": [2.23], "H3–Ti(s)": [1.82], "H3–Si(s)": [1.89]}, "own_bonds_Å": {"C1–C5": 1.52, "C5–C8": 1.53, "C8–C11": 1.52}, "bader_charge_e": -0.6, "bader_charges_e": {"C1": -0.31, "C5": 0.06, "C8": 0.05, "C11": 0.02}, "work_function_eV": {"clean": 4.59, "with_it": 4.2}, "d_band_centre_of_the_bonded_atoms_when_clean_eV": 0.99, "largest_move_of_a_slab_atom_Å": 0.23, "wavenumbers_cm-1": "920i 45 57 97 107 154 203 254 286 349 398 479 535 733 803 834 933 960 982 1065 1097 1128 1208 1258 1305 1322 1345 1359 1416 1422 1441 1452 1566 2814 2820 2886 2912 2923 2944 2977 2985 2991", "structure_Å": "C1 0.00 0.00 1.99; H2 -0.58 -0.92 2.13; H3 1.18 0.09 0.76; H4 -0.69 0.87 2.04; C5 1.12 0.14 3.00; H6 0.70 0.19 4.03; H7 1.63 1.11 2.84; C8 2.16 -0.98 2.95; H9 2.64 -0.98 1.94; H10 2.97 -0.76 3.65; C11 1.60 -2.38 3.22; H12 0.85 -2.67 2.47; H13 1.12 -2.43 4.21; H14 2.41 -3.13 3.20; Ti(s) -0.36 0.29 -0.19; Si(s) 1.79 1.68 -0.07"}}, "notes": ["In RPBE the reactant lies above the free molecule at this structure, so that method's rates here mean little.", "No barrier was sought between the gas and its adsorbed state."], "run_times": ["a search for a fragment's poses with the learned potential PET-MAD (78 atoms): 844 s on 16 vCPUs (Intel Xeon).", "a search for a step's saddles with the learned potential PET-MAD (78 atoms): 541 s on 16 vCPUs (Intel Xeon).", "rev-vdW-DF2 search for a saddle and its ends in our DFT code, with the learned potential PET-MAD choosing the steps, 2 runs (78 atoms): 523 to 640 s each on 16 vCPUs (AMD EPYC, Intel Xeon).", "rev-vdW-DF2 relaxation of a slab in our DFT code (64 atoms): 52 s on 16 vCPUs (Intel Xeon).", "rev-vdW-DF2 single point on a slab in our DFT code, with a search for lower electronic states, 3 runs (64 to 78 atoms): 33 to 312 s each on 16 vCPUs (AMD EPYC, Intel Xeon).", "r²SCAN+rVV10 single point on a slab in our DFT code, with a search for lower electronic states, 2 runs (64 to 78 atoms): 89 to 333 s each on 16 vCPUs (AMD EPYC, Intel Xeon).", "optB88-vdW single point on a slab in our DFT code, with a search for lower electronic states, 2 runs (64 to 78 atoms): 36 to 43 s each on 16 vCPUs (Intel Xeon).", "RPBE single point on a slab in our DFT code, with a search for lower electronic states, 2 runs (64 to 78 atoms): 29 to 33 s each on 16 vCPUs (AMD EPYC).", "searches for saddles and their ends with a learned potential, and not DFT (78 atoms): 21 s on one shared H100.", "rev-vdW-DF2 force constants of an adsorbate by finite differences in our DFT code, 3 runs (78 atoms): 350 to 585 s each on 16 vCPUs (AMD EPYC, Intel Xeon)."]}